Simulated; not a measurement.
{"formula": "Ba4Au3Ge20", "space_group": "Pm-3n", "property": "relaxed structure and ground state", "method": {"name": "vdW-DF2", "program": "VASP 6.6.1", "in_general": "The crystal is relaxed with density functional theory in VASP, a plane-wave PAW code, using vdW-DF2, a nonlocal van der Waals functional, with spin. DFT starts from a learned potential's guess (PET-MAD or PET-OMat) where that lies near the starting structure, and from the starting structure too where the guess goes far. A few collinear magnetic orders are tried wherever a moment survives, and the relaxation keeps the starting symmetry unless such an order lowers it. All this is at 0 K, for perfectly ordered crystals, without zero-point energy, spin–orbit coupling or a Hubbard U. VASP gives the energies, forces and stresses, and our own optimiser moves the atoms and the cell, with the stress corrected for the finite cutoff."}, "structure": {"cell": {"a": 11.416}, "sites": [["Ba", "2a", 0, 0, 0], ["Ba", "6c", 0.25, 0, 0.5], ["Au", "6d", 0.25, 0.5, 0], ["Ge", "16i", 0.1829, 0.1829, 0.1829], ["Ge", "24k", 0, 0.1159, 0.3091]], "relaxed_in": "vdW-DF2", "starting_structure": "a calculated one from the Materials Project", "before_relaxation": {"space_group": "Pm-3n", "cell": {"a": 11.004}, "sites": [["Ba", "2a", 0, 0, 0], ["Ba", "6c", 0.25, 0, 0.5], ["Au", "6d", 0.25, 0.5, 0], ["Ge", "16i", 0.1831, 0.1831, 0.1831], ["Ge", "24k", 0, 0.1167, 0.3086]]}}, "values": {"volume_Å3_per_atom": 27.55, "density_g_per_cm3": 5.79, "formation_energy_eV_per_atom": -0.306, "band_gap_eV": 0.0, "magnetic_order": "none"}, "notes_on_the_results": {"notes": ["Relaxed Ba₄Au₃Ge₂₀: space group Pm-3n, 54 atoms in the primitive cell, 27.55 Å³ per atom, 5.79 g/cm³", "Neighbours: Ba1 has 20 Ge (8 at 3.62 and 12 at 3.77 Å). Ba2 has 16 Ge (8 at 3.83 and 8 at 4.25 Å) and 4 Au at 4.04 Å [4 more Ge at 4.44 Å]. Au has 4 Ge at 2.66 Å and 4 Ba at 4.04 Å. Ge1 has 4 Ge at 2.65 Å, 4 Ba (1 at 3.62 and 3 at 4.25 Å) and 3 Au at 4.25 Å [9 more Ge at 4.18 to 4.29 Å]. Ge2 has 3 Ge at 2.65 Å, 1 Au at 2.66 Å and 3 Ba (1 at 3.77 and 2 at 3.83 Å) [1 more Ba at 4.44 Å].", "Formation energy: −0.306 eV per atom, from bcc Ba (space group Im-3m), fcc Au (space group Fm-3m) and Ge (space group Fd-3m).", "Magnetism: no moments survive from a start with parallel spins.", "Band gap (vdW-DF2): none, so it is a metal. The density of states at the Fermi level, averaged over about 0.1 eV, is 0.33 per eV per atom."]}, "run_times": {"this_calculation": ["The learned potential PET-MAD, first guess at the structure, which DFT may not use (54 atoms): 13 s on 4 vCPUs (AMD EPYC).", "VASP, vdW-DF2 single point, 2 runs (54 atoms): 12 min (32 k-points) and 18 min (4 k-points, spin-polarised, light settings) on 32 vCPUs.", "The learned potential PET-OMat, finite-difference Hessian to precondition DFT's relaxation, 2 runs (54 atoms): 10 to 14 s each on 4 vCPUs (AMD EPYC).", "VASP, vdW-DF2 relaxation, 2 runs (54 atoms): 2.0 h (32 k-points, 10 steps) and 3.3 h (3×3×3 k-mesh, 17 steps) on 32 vCPUs (AMD EPYC).", "VASP, vdW-DF2 single point with band energies (54 atoms, 32 k-points, bands at 26 k-points): 55 min on 32 vCPUs (AMD EPYC).", "Together these used 214 vCPU-hours."]}}